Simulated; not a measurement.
{"formula": "K4NpPu3O8", "space_group": "R-3m", "property": "relaxed structure and formation energy", "method": {"name": "r²SCAN", "program": "dft", "known_error": "On compounds of Pa to Cm in our tests, with or without rVV10, it missed over 50 measured formation enthalpies by 0.07 to 0.08 eV per atom and 147 volumes by 2.2% on average."}, "notes": ["A learned potential took the relaxation's first steps, and DFT finished it. No distortion of lower symmetry was looked for, except any that an order of spins or orbitals brings, so the crystal may be unstable against one.", "The hull is built from a list of measured and predicted phases of these elements, in the same method. Most of those were relaxed by a learned potential and then loosely by DFT, which in a few left the potential's cell as it was.", "In our tests the cohesive energies of Th to Cm missed by up to 1 eV per atom.", "The density takes Pu's mass number as 244.", "A label such as K1 counts that element's sites, in the structure's order.", "The formation energy is relative to bcc K, α-Np, distorted δ-Pu (not its usual form, antiferromagnetic in r²SCAN, unlike the real metal) and O₂ molecules.", "Our list of phases has no other structure of this formula, so none was compared.", "A partly filled 5f shell has several states in r²SCAN, and a calculation can end in one that is up to 0.1 eV per atom above the lowest, with another gap and another ranking of the magnetic orders.", "The moments on neptunium and plutonium are the spins alone, without the orbital moment, which opposes the spin and is usually as large or larger. The real moments on neptunium and plutonium, and their order, may be quite different, or they may vanish. With five 5f electrons plutonium's real moment is about 1 μB at most, and with six it is zero, so a larger spin here doesn't mean a larger real moment.", "Neptunium and plutonium have no stable isotopes, so this crystal is radioactive.", "r²SCAN can choose the wrong magnetic order, or give one to a crystal that really has none."], "structure": {"cell": {"a": 7.189, "c": 18.634}, "sites": [["K", "3a", 0, 0, 0], ["K", "9e", 0.5, 0, 0], ["Np", "3b", 0, 0, 0.5], ["Pu", "9d", 0.5, 0, 0.5], ["O", "6c", 0, 0, 0.2308], ["O", "18h", 0.1675, 0.8325, 0.5635]], "relaxed_in": "r²SCAN", "before_relaxation": {"source": "a calculated one from the Alexandria database", "space_group": "R-3m", "cell": {"a": 7.142, "c": 18.834}, "sites": [["K", "3a", 0, 0, 0], ["K", "9e", 0.5, 0, 0], ["Np", "3b", 0, 0, 0.5], ["Pu", "9d", 0.5, 0, 0.5], ["O", "6c", 0, 0, 0.2288], ["O", "18h", 0.1629, 0.8371, 0.5623]]}}, "values": {"formation_energy_eV_per_atom": -2.717, "energy_above_hull_meV_per_atom": 25, "cohesive_energy_eV_per_atom": 5.23, "band_gap_eV": 0.85, "density_g_per_cm3": 7.49, "volume_Å3_per_atom": 17.38, "magnetic_order": "antiferromagnetic", "kind_of_order_is_decided_in_this_method": true, "net_moment_μB_per_formula_unit": 0.0, "dimensions_of_bonding": 3, "is_polar": false, "nearest_neighbours_Å": {"Pu–O": 2.38, "Np–O": 2.4, "K–O": 2.82}, "neighbours": {"K1": "6 O at 2.82 Å [KO₆ octahedron, angles 79 to 101°]", "K2": "6 O (2 at 2.82 and 4 at 2.83 Å) [KO₆ octahedron, angles 79 to 101°]", "Np": "6 O at 2.40 Å [NpO₆ octahedron, angles 82 to 98°]", "Pu": "6 O (4 at 2.38 and 2 at 2.40 Å) [PuO₆ octahedron, angles 82 to 98°]", "O1": "3 Pu at 2.40 Å and 3 K at 2.82 Å", "O2": "2 Pu at 2.38 Å, 1 Np at 2.40 Å and 3 K (1 at 2.82 and 2 at 2.83 Å)"}, "shortest_distances_of_other_pairs_Å": {"K–K": 3.59, "Np–Pu": 3.59, "Pu–Pu": 3.59, "K–Np": 3.74, "K–Pu": 3.74}, "lowest_mixture_of_other_formulas": [{"formula": "NpPu6O12", "space_group": "R-3", "share_of_atoms": 0.396, "formation_energy_eV_per_atom": -3.546, "structure_is_from": "Alexandria"}, {"formula": "KPuO2", "space_group": "R-3m", "share_of_atoms": 0.25, "formation_energy_eV_per_atom": -2.72, "structure_is_from": "Alexandria"}, {"formula": "K2NpO3", "space_group": "C2/c", "share_of_atoms": 0.25, "formation_energy_eV_per_atom": -2.633, "structure_is_by_analogy": true}, {"formula": "K", "share_of_atoms": 0.104}], "energy_above_that_mixture_meV_per_atom": 25}, "notes_on_the_results": {"notes": ["Through its 6 O, Np shares edges with 6 Pu. Through its 6 O, Pu shares edges with 2 Np and 4 Pu. That count leaves out K.", "Against the structure on which the magnetic orders were first compared, the lowest one's relaxation shifts atoms by up to 0.07 Å.", "Whether the band gap is direct is left open, since the calculated cell, of 32 atoms, is nearly 8 copies of a smaller one, whose bands it folds together. r²SCAN puts the filled 5f levels of neptunium and plutonium too high and the empty ones too low, so the real gap may be much wider than r²SCAN's, as it was by 1.5 to 2 eV in our tests of three dioxides.", "Its bands and formation energy have no values with spin–orbit coupling, since the further runs for that didn't find the crystal's gap again, even without the coupling. In r²SCAN their gaps are 0.64 eV with it and 0.72 eV without it, on their own k-mesh."]}, "run_times": {"relaxation_and_ground_state": ["The learned potential PET-OMat, first guess at the structure, which DFT may not use (16 atoms): 9 s on 4 vCPUs (Intel Xeon).", "r²SCAN single point, 4 runs (16 atoms, spin-polarised): from 58 s (50 k-points) to 2.2 min (100 k-points, light settings) on 4 vCPUs (Intel Xeon), summing to 6.8 min.", "r²SCAN single point, 13 runs (spin-polarised): from 39 s (16 atoms, 200 k-points) to 26 min (32 atoms, 100 k-points) on 16 vCPUs, summing to 60 min.", "r²SCAN relaxation, 8 runs (spin-polarised): from 80 s (16 atoms, 4×4×4 k-mesh, 6 steps) to 35 min (32 atoms, 100 k-points, 5 steps) on 16 vCPUs (Intel Xeon), summing to 78 min.", "r²SCAN relaxation (32 atoms, 100 k-points, spin-polarised, 5 steps): 36 min on 32 vCPUs (Intel Xeon).", "r²SCAN relaxation, with its SCF unconverged, 2 runs (spin-polarised): 1.9 min (16 atoms, 4×4×4 k-mesh) and 15 min (32 atoms, 100 k-points) on 16 vCPUs (Intel Xeon).", "r²SCAN single point with band energies, 5 runs (32 atoms, spin-polarised): from 50 s (25 k-points, bands at 11 k-points) to 3.2 min (100 k-points, bands at 36 k-points) on 16 vCPUs (Intel Xeon), summing to 12 min.", "r²SCAN+SOC single point with band energies (32 atoms, 25 k-points, bands at 11 k-points): 11 min on 16 vCPUs (Intel Xeon).", "Together these used 67 vCPU-hours."]}}